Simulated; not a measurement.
{"title": "A matched pair for the selective deposition of Ru: Ru(EtCp)₂, with BuCHCH₂ as the inhibitor, on Ru(0001) and on SiOCH", "precursor": "Ru(EtCp)₂ [bis(ethylcyclopentadienyl)ruthenium]", "inhibitor": "BuCHCH₂ [1-hexene]", "series": ["Selective deposition: Ru(EtCp)₂ [bis(ethylcyclopentadienyl)ruthenium], after each inhibitor, on two surfaces. The first is bare Ru(0001), and the second is methylated amorphous SiO₂ (a model of SiOCH), with 2.8 Si–CH₃ and 1.4 OH per nm²"], "method": "Plane-wave PAW DFT, on periodic slabs. Learned potentials quenched any glass and proposed the poses and paths, and r²SCAN+rVV10 refined the lowest, so it gives the structures, bond lengths and charges. The other functionals' energies are single points on those structures, with hybrids only where the slab has a gap. A lower pose or path may exist, and only a few sorts of first reaction were searched. On a layer those were up to three sorts at what is left of the surface, and one attack on the inhibitor.", "known_errors": "Such calculations failed our test of whether they predict a measured selectivity. A kinetic rule, which we fixed beforehand, turned their energies into a call of growth on one surface, on the other, or with no selectivity. It was right for 22 of 50 published cases (44%), where always saying “no selectivity” is right for 25. Of the 25 selective cases it got 6 and had 3 backwards, and it called 9 of the other 25 selective. Where all the functionals agreed it was right for 19 of 38. On 24 further cases it got 11, as does that same guess. This tests the slabs, the energies and that rule together, and says nothing of any one energy's accuracy. The simpler comparisons of rates that are given here weren't tested themselves, and neither they nor the methods' agreement should be read as a forecast of whether or where a film grows. Each surface is one small, ideal patch, which is taken to stay as it is. A rate is that of the most reactive site that was found, however scarce, so a face with few such sites can seem as reactive as one with many. Steps, grain boundaries, dirt, later reactions, the precursor's decomposition in the gas and the growth of nuclei are left out, so a ratio of first steps' rates isn't a film's selectivity. This method's transition states missed our check against measurements: r²SCAN+rVV10 put 18 of 19, mostly of small molecules on silicon and metals, lower against the gas than experiments do, and was off by 0.38 eV on average (76% of their mean size, or 3.7 decades in a rate at 250 °C), and rev-vdW-DF2 by 0.30 eV (59%). A second check judged r²SCAN+rVV10's mean errors by pass marks that we fixed beforehand. Its measurements are mostly of small molecules, and its desorptions mostly of weakly bound ones, near 200 K. The 55 free-energy barriers to desorption from metals were 22% off, mostly too high, which passes, but is no better than guessing one value for all (rev-vdW-DF2 was 30% off, mostly too low, and misses). Without Au and Ag r²SCAN+rVV10's error is 32%, which would miss. The 31 on bare oxides and graphite were 18% off, which passes (rev-vdW-DF2 was 29% off, and misses). The 20 prefactors of desorption were 1.5 decades off, mostly too high, which only just passes, but is no better than guessing one value for all. The 16 free-energy barriers to a first reaction on metals were 26% off, mostly too low, which misses (rev-vdW-DF2 was 26% off, mostly too low, and misses). The 14 free-energy barriers to a layer's decomposition on metals were 51% off, mostly too high, which misses, and is no better than guessing one value for all (rev-vdW-DF2 was 50% off, and misses). The worst was four times too high, in a perfect layer that left its fragments no free site, and 3 more layers gave no value. The 10 chances that a precursor reacts at a collision were 4.2 decades off, too high in 8, which misses, and is no better than guessing one value for all (rev-vdW-DF2 was 4.0 decades off, too high in 8, and misses). About half of those references are our estimates from the dose that saturates a face, whereas the calculation is for its best site. The 12 chances that H₂ or CH₄ reacts at a collision with a metal were 1.6 decades off, too high in 12, which passes (rev-vdW-DF2 was 1.0 decades off, too high in 10, and passes). The 43 full layers' densities were 27% off, which misses. On metals the outcome was right for 42 of 43 molecules that react on heating, and 18 of 27 that leave whole, which misses. Another 5 of its slowest cases hadn't ended. No rate was checked for a precursor of Mo, Ru or Hf, on a native oxide, or for any precursor on a layer. The SiOCH slab may not be in its lowest form. ", "definitions": "Energies are electronic ones, in eV, with no zero-point term. A binding energy, a top and a reaction energy count from the surface and the molecule apart, and are negative where they lie lower. A reaction's top is its highest saddle, or what stands in for one, and its products may lie higher still. Its barrier is that top above the whole molecule's bound state, as it's given. No barrier was searched between that state and the gas or a path's start, so the desorption barrier is taken as the binding's size. A reaction's values are those of the site where its path was followed, and its product may lie lower at another. A table of the fastest reaction's rates takes each method's own fastest at each temperature. But on a layer each reaction's way in from the gas was followed too, and gives the top where it's the harder step. A star marks what is bound to the surface, and ·H a molecule or ligand that has taken up a hydrogen.", "rates": {"about": "Rates are by transition-state theory, from each named method's energies on r²SCAN+rVV10's structures, with a value for each temperature. The spread is the range of the methods' logarithms. rev-vdW-DF2 and optB88-vdW are close kin, so their agreement shows little. Gases are ideal, with their translation, rigid rotation, symmetry number and spin. Calculated vibrations are r²SCAN+rVV10's harmonic ones, of the whole molecule and of the surface's light atoms that it engages. A small imaginary one counts as real, and any under 50 cm⁻¹ is raised to that. Estimated vibrations come from a rule of ours, which turns a gas's rigid motions into soft vibrations and is fitted to calculated ones, so their prefactors are only typical ones. On 919 calculated states, most of them outside that fit, it misses the free energy's thermal part by 12% on average (about 13-fold in a rate at 280 °C), and by far more with bulky ligands, so it's shifted to match a like calculated state where there is one. For a bulky precursor that is bonded or reacting on an insulator's layer, that shift instead comes from fits of ours to how tightly its structure is held, made on about 4,000 calculated states. With each face left out in turn, they miss those states' thermal part by 5% on average (about threefold in a rate at 250 °C). They're less sure in the most crowded states, and at a top that is no saddle. On a conductor's layer the same fits are used, and are less sure, since they were made on insulators. They're corrected there by half of their mean miss on the clean face, for that precursor or else for others. Every site is taken to cover 0.2 nm², to match the calculated one, to ignore its neighbours and to trap each molecule that strikes it while it's empty. Desorption follows from that by detailed balance. “At once” marks a constant over kT/h, about 10¹³ s⁻¹, where this theory fails and no spread is given. A reaction's rate is how fast an unreacted site is converted for good, if that were its only reaction. A product can fall back until its by-product leaves, or until a further step uses it up, which is assumed to take a second. Only the time that a site spends unreacted is counted, so a rate can exceed that step's. An H atom that splits off an arriving molecule on a metal is assumed not to return. The rate includes the wait for a molecule, so it can't exceed the collisions, and methods that all reach that limit may still differ on the barrier. Tunnelling, other conformers and a weakly bound molecule's free gliding are left out, so the spread isn't the whole error. These are single steps on an ideal face, and not rates of growth.", "celsius": [150, 250, 350], "pressures_Pa": {"precursor": 10, "inhibitor": 100}}, "surfaces": {"Ru(0001)": {"is": "bare Ru(0001)", "work_function_eV": {"r²SCAN+rVV10": 5.15}}, "SiOCH": {"is": "methylated amorphous SiO₂ (a model of SiOCH), with 2.8 Si–CH₃ and 1.4 OH per nm²", "note": "This is one patch of 1.5 nm² of one glass, whose sites differ from each other and from other patches'. It has strained small rings, and hollows about 5 Å deep. Its methyls are all on top, where a real low-k film also has them inside, and often pores.", "slab's_band_edges_from_the_vacuum_eV": {"r²SCAN+rVV10": {"highest_filled": -7.73, "lowest_empty": -1.43}, "HSE06-D3(BJ)": {"highest_filled": -8.57, "lowest_empty": -1.24}}}}, "precursor_on_the_clean_surfaces": {"Ru(0001)": {"cell": "1.01 nm², 64 atoms before the gas, 3×3 k-points and 510 eV", "doubts": ["Some of these results are doubtful; see the notes after them."], "whole_molecule": {"held_by": "3 bonds between its Ru and the face's Ru and 5 bonds between its C and the face's Ru", "shortest_distances_Å": {"its Ru to the face's Ru": 2.56, "its C to the face's Ru": 2.14}, "its_most_stretched_bond": "Ru–C, by 114%", "bader_charge_of_the_bound_molecule_e": -0.38, "binding_energy_eV": {"r²SCAN+rVV10": -3.15, "rev-vdW-DF2": -2.7, "optB88-vdW": -2.62, "spread": "0.53 eV (17%)"}, "vibrations": "calculated", "desorption": {"log10_prefactor_per_second_at_250_C": 18.1, "log10_rate_constant_per_second": {"r²SCAN+rVV10": [-20.3, -13.0, -8.0], "rev-vdW-DF2": [-15.0, -8.6, -4.3], "optB88-vdW": [-14.0, -7.9, -3.7], "spread": [6.3, 5.1, 4.3]}}}, "fastest_reaction_by_r²SCAN+rVV10_at_250_C": {"equation": "Ru(EtCp)₂ → C₁₄H₁₇Ru* + H*, by C–H scission", "doubts": ["Its top is the highest structure on the lowest way through all that DFT's search calculated, and may be no true saddle.", "Some of these results are doubtful; see the notes after them."], "sort": "scission of one of its C–H bonds", "lengths_at_its_top_Å": {"C–H, parting": 1.44}, "bader_charge_of_the_gas's_atoms_at_its_end_e": -0.59, "barrier_eV": {"r²SCAN+rVV10": 0.21, "rev-vdW-DF2": 0.18, "optB88-vdW": 0.22, "spread": "0.04 eV (19%)"}, "reaction_energy_eV": {"r²SCAN+rVV10": -3.94, "rev-vdW-DF2": -3.44, "optB88-vdW": -3.31, "spread": "0.63 eV (16%)"}, "vibrations": "calculated", "log10_prefactor_per_second_at_250_C": 13.0, "notes_on_the_results": {"doubts": ["An approximate top stands in for its transition state, so its rate is rough.", "On its path the molecule comes near its periodic image, so the values include that contact."]}}, "log10_rate_of_the_fastest_reaction_per_site_per_second": {"r²SCAN+rVV10": [4.2, 4.1, 4.1], "rev-vdW-DF2": [4.2, 4.1, 4.1], "optB88-vdW": [4.2, 4.1, 4.1], "spread": [0.0, 0.0, 0.0]}, "other_reactions": [{"equation": "Ru(EtCp)₂ → Ru(EtCp)* + EtCp*", "no_result": "DFT followed it, but its top, its product or its rate was unsound, so its values are left out. As calculated it wasn't clearly faster than those that are given, though it might be."}], "notes_on_the_results": {"doubts": ["The bound molecule comes within 2.3 Å of its periodic image, so its energy includes that contact.", "The bound molecule has a bond far longer than in the gas (Ru–C, by 114%), so it's only loosely called whole. Its binding, and the barriers that count from it, are those of a molecule that has already opened or partly come apart."]}}, "SiOCH": {"cell": "1.45 nm², 109 atoms before the gas, 1×1 k-points and 540 eV", "whole_molecule": {"held_by": "no bond or hydrogen bond, going by distances", "shortest_distances_Å": {"its C to the face's H": 2.1}, "bader_charge_of_the_bound_molecule_e": 0.03, "binding_energy_eV": {"r²SCAN+rVV10": -0.84, "rev-vdW-DF2": -0.77, "optB88-vdW": -1.1, "HSE06-D3(BJ)": -0.97, "ωB97M-V": -0.9, "spread": "0.33 eV (39%)"}, "vibrations": "calculated", "desorption": {"log10_prefactor_per_second_at_250_C": 17.3, "log10_rate_constant_per_second": {"r²SCAN+rVV10": [8.6, 10.3, 11.4], "rev-vdW-DF2": [9.3, 10.9, 11.9], "optB88-vdW": [5.5, 7.8, 9.3], "HSE06-D3(BJ)": [7.0, 9.0, 10.3], "ωB97M-V": [7.8, 9.6, 10.8], "spread": [3.8, 3.1, 2.6]}}}, "fastest_reaction_by_r²SCAN+rVV10_at_250_C": {"equation": "O–H* + Ru(EtCp)₂ → O–Ru(EtCp)* + EtCpH", "doubts": ["Some of these results are doubtful; see the notes after them."], "sort": "exchange of its EtCp with the face's O–H", "lengths_at_its_top_Å": {"O–H, parting": 1.24, "H–C, forming": 1.35, "Ru–O, forming": 2.17}, "barrier_eV": {"r²SCAN+rVV10": 2.02, "rev-vdW-DF2": 1.98, "optB88-vdW": 1.91, "HSE06-D3(BJ)": 2.21, "ωB97M-V": 2.35, "spread": "0.44 eV (22%)"}, "reaction_energy_with_the_by_product_in_the_gas_eV": {"r²SCAN+rVV10": 1.98, "rev-vdW-DF2": 1.89, "optB88-vdW": 1.57, "HSE06-D3(BJ)": 1.96, "ωB97M-V": 2.02, "spread": "0.45 eV (23%)"}, "desorption_barrier_of_the_by_product_eV": {"r²SCAN+rVV10": 1.73, "rev-vdW-DF2": 1.62, "optB88-vdW": 1.71, "HSE06-D3(BJ)": 1.57, "ωB97M-V": 1.57, "spread": "0.16 eV (9%)"}, "vibrations": "calculated", "log10_prefactor_per_second_at_250_C": 12.2, "notes_on_the_results": {"doubts": ["A stretch of its way has no located saddle, and a higher one may lie there."]}}, "log10_rate_of_the_fastest_reaction_per_site_per_second": {"r²SCAN+rVV10": [-18.6, -14.5, -11.5], "rev-vdW-DF2": [-17.8, -13.6, -10.9], "optB88-vdW": [-13.9, -10.6, -8.3], "HSE06-D3(BJ)": [-18.7, -14.3, -11.4], "ωB97M-V": [-19.5, -15.1, -12.5], "spread": [5.6, 4.5, 4.2]}}}, "inhibitor_on_the_clean_surfaces": {"Ru(0001)": {"cell": "1.01 nm², 64 atoms before the gas, 3×3 k-points and 510 eV", "whole_molecule": {"held_by": "4 bonds between its C and the face's Ru", "shortest_distances_Å": {"its C to the face's Ru": 2.14}, "its_most_stretched_bond": "C–C, by 10%", "bader_charge_of_the_bound_molecule_e": -0.34, "binding_energy_eV": {"r²SCAN+rVV10": -2.16, "rev-vdW-DF2": -1.77, "optB88-vdW": -1.66, "spread": "0.50 eV (23%)"}, "vibrations": "calculated", "desorption": {"log10_prefactor_per_second_at_250_C": 19.3, "log10_rate_constant_per_second": {"r²SCAN+rVV10": [-7.1, -2.0, 1.4], "rev-vdW-DF2": [-2.4, 1.7, 4.5], "optB88-vdW": [-1.1, 2.8, 5.4], "spread": [6.0, 4.8, 4.0]}}}, "fastest_reaction_by_r²SCAN+rVV10_at_250_C": {"equation": "BuCHCH₂ → C₆H₁₁* + H*, by C–H scission", "doubts": ["Some of these results are doubtful; see the notes after them."], "sort": "scission of one of its C–H bonds", "lengths_at_its_top_Å": {"C–H, parting": 1.55}, "bader_charge_of_the_gas's_atoms_at_its_end_e": -0.77, "barrier_eV": {"r²SCAN+rVV10": 0.26, "rev-vdW-DF2": 0.26, "optB88-vdW": 0.32, "spread": "0.06 eV (23%)"}, "top_eV": {"r²SCAN+rVV10": -1.9, "rev-vdW-DF2": -1.5, "optB88-vdW": -1.33, "spread": "0.57 eV (30%)"}, "reaction_energy_eV": {"r²SCAN+rVV10": -2.54, "rev-vdW-DF2": -2.1, "optB88-vdW": -1.92, "spread": "0.62 eV (24%)"}, "vibrations": "calculated", "log10_prefactor_per_second_at_250_C": 13.3, "notes_on_the_results": {"doubts": ["By r²SCAN+rVV10 at 250 °C its H could return within a second, so its rate holds only if that H is carried off."]}}, "log10_rate_of_the_fastest_reaction_per_site_per_second": {"r²SCAN+rVV10": [5.4, 5.4, 5.4], "rev-vdW-DF2": [5.4, 5.4, 5.4], "optB88-vdW": [5.4, 5.4, 5.4], "spread": [0.0, 0.0, 0.0]}}, "SiOCH": {"cell": "1.45 nm², 109 atoms before the gas, 1×1 k-points and 540 eV", "whole_molecule": {"held_by": "no bond or hydrogen bond, going by distances", "shortest_distances_Å": {"its C to the face's H": 2.2}, "bader_charge_of_the_bound_molecule_e": 0.03, "binding_energy_eV": {"r²SCAN+rVV10": -0.67, "rev-vdW-DF2": -0.63, "optB88-vdW": -0.86, "HSE06-D3(BJ)": -0.76, "ωB97M-V": -0.7, "spread": "0.23 eV (34%)"}, "vibrations": "calculated", "desorption": {"log10_prefactor_per_second_at_250_C": 17.1, "log10_rate_constant_per_second": {"r²SCAN+rVV10": [10.5, 11.7, 12.6], "rev-vdW-DF2": [10.8, 12.0, 12.8], "optB88-vdW": [8.1, 9.9, 11.0], "HSE06-D3(BJ)": [9.3, 10.8, 11.8], "ωB97M-V": [10.0, 11.4, 12.3], "spread": [2.7, 2.1, 1.8]}}}, "fastest_reaction_by_r²SCAN+rVV10_at_250_C": {"equation": "O–H* + BuCHCH₂ → O–(BuCHCH₂·H)*", "sort": "addition of the face's O–H across its C=C bond", "lengths_at_its_top_Å": {"O–H, parting": 1.57, "H–C, forming": 1.19, "C–O, forming": 2.27}, "bader_charge_of_the_gas's_atoms_at_its_end_e": 0.64, "barrier_eV": {"r²SCAN+rVV10": 1.85, "rev-vdW-DF2": 1.76, "optB88-vdW": 1.75, "HSE06-D3(BJ)": 2.0, "ωB97M-V": 2.03, "spread": "0.28 eV (15%)"}, "top_eV": {"r²SCAN+rVV10": 1.18, "rev-vdW-DF2": 1.12, "optB88-vdW": 0.89, "HSE06-D3(BJ)": 1.24, "ωB97M-V": 1.33, "spread": "0.44 eV (37%)"}, "reaction_energy_eV": {"r²SCAN+rVV10": -1.15, "rev-vdW-DF2": -1.04, "optB88-vdW": -1.26, "HSE06-D3(BJ)": -1.22, "ωB97M-V": -1.18, "spread": "0.22 eV (19%)"}, "vibrations": "calculated", "log10_prefactor_per_second_at_250_C": 11.6}, "log10_rate_of_the_fastest_reaction_per_site_per_second": {"r²SCAN+rVV10": [-14.2, -11.5, -9.7], "rev-vdW-DF2": [-13.5, -11.0, -9.2], "optB88-vdW": [-10.7, -8.7, -7.4], "HSE06-D3(BJ)": [-14.8, -12.1, -10.2], "ωB97M-V": [-15.9, -13.0, -10.9], "spread": [5.2, 4.3, 3.5]}, "other_reactions": [{"equation": "BuCHCH₂ → C₆H₁₂(CH₃)*, with what it took from the face in brackets", "r²SCAN+rVV10": {"top_eV": 2.98, "reaction_energy_eV": -1.14}}]}}, "inhibitor_layers": {"Ru(0001)": {"form": "a layer of C₆H₁₁ from BuCHCH₂, held by C–Ru bonds (BuCHCH₂ → C₆H₁₁* + ½ H₂)", "height_Å": 7.5, "bonds_to_the_face": {"C–Ru": {"for_each_molecule": 4.0, "mean_Å": 2.17}}, "share_of_the_face_hidden_from_above": 0.95, "widest_opening_from_above_Å": 1.5, "widest_opening_with_one_missing_Å": 2.8, "energy_of_adding_the_first_eV": {"r²SCAN+rVV10": -1.88, "rev-vdW-DF2": -1.56, "optB88-vdW": -1.45, "spread": "0.43 eV (23%)"}}, "SiOCH": {"no_layer": "No layer was built, since by r²SCAN+rVV10 the whole molecule leaves within a second even at 100 °C, and no reaction that was found would leave a lasting product within an hour at 1 kPa and up to 400 °C."}}, "precursor_on_a_full_layer": {"Ru(0001)": {"cell": "1.57 nm², with 219 atoms in the slab and its layer, 2×2 k-points and a cutoff of 510 eV", "not_searched": ["No attack on the inhibitor was searched, since none of the usual sorts suits it and this precursor.", "The clean face's reaction Ru(EtCp)₂ → Ru(EtCp)* + EtCp* wasn't searched here."], "whole_molecule": {"held_by": "no bond or hydrogen bond, going by distances", "shortest_distances_Å": {"its Ru to an inhibitor's H": 3.05}, "height_of_its_Ru_above_the_undisturbed_layer's_highest_heavy_atom_Å": 0.6, "bader_charge_of_the_bound_molecule_e": 0.03, "binding_energy_eV": {"r²SCAN+rVV10": -0.8, "rev-vdW-DF2": -0.7, "optB88-vdW": -1.05, "spread": "0.35 eV (44%)"}, "vibrations": "estimated", "desorption": {"log10_prefactor_per_second_at_250_C": 18.2, "log10_rate_constant_per_second": {"r²SCAN+rVV10": [11.4, 12.7, "at once"], "rev-vdW-DF2": [12.6, "at once", "at once"], "optB88-vdW": [8.4, 10.3, 11.5], "spread": [4.2, null, null]}}}, "fastest_reaction_by_r²SCAN+rVV10_at_250_C": {"equation": "Ru(EtCp)₂ → C₁₄H₁₇Ru* + H*, by C–H scission", "doubts": ["Some of these results are doubtful; see the notes after them."], "sort": "scission of one of its C–H bonds", "lengths_at_its_top_Å": {"C–H, parting": 1.58}, "barrier_eV": {"r²SCAN+rVV10": 2.06, "rev-vdW-DF2": 2.36, "optB88-vdW": 2.41, "spread": "0.35 eV (17%)"}, "top_eV": {"r²SCAN+rVV10": 1.27, "rev-vdW-DF2": 1.66, "optB88-vdW": 1.36, "spread": "0.39 eV (31%)"}, "reaction_energy_eV": {"r²SCAN+rVV10": 0.5, "rev-vdW-DF2": 1.0, "optB88-vdW": 0.77, "spread": "0.50 eV (100%)"}, "vibrations": "estimated", "log10_prefactor_per_second_at_250_C": 11.8, "notes_on_the_results": {"doubts": ["By r²SCAN+rVV10 at 250 °C its H could return within a second, so its rate holds only if that H is carried off."]}}, "log10_rate_of_the_fastest_reaction_per_site_per_second": {"r²SCAN+rVV10": [-16.6, -13.9, -12.1], "rev-vdW-DF2": [-21.3, -17.8, -15.3], "optB88-vdW": [-17.7, -14.9, -12.9], "spread": [4.7, 3.9, 3.2]}}}, "precursor_on_a_layer_with_one_molecule_missing": {"Ru(0001)": {"cell": "1.57 nm², with 202 atoms in the slab and its layer, 2×2 k-points and a cutoff of 510 eV", "not_searched": ["No attack on the inhibitor was searched, since none of the usual sorts suits it and this precursor.", "The clean face's reaction Ru(EtCp)₂ → Ru(EtCp)* + EtCp* wasn't searched here."], "whole_molecule": {"held_by": "no bond or hydrogen bond, going by distances", "shortest_distances_Å": {"its H to the face's Ru": 2.72}, "height_of_its_Ru_above_the_undisturbed_layer's_highest_heavy_atom_Å": 0.7, "bader_charge_of_the_bound_molecule_e": -0.02, "binding_energy_eV": {"r²SCAN+rVV10": -1.0, "rev-vdW-DF2": -0.88, "optB88-vdW": -1.28, "spread": "0.40 eV (40%)"}, "vibrations": "estimated", "desorption": {"log10_prefactor_per_second_at_250_C": 18.2, "log10_rate_constant_per_second": {"r²SCAN+rVV10": [7.7, 9.7, 11.1], "rev-vdW-DF2": [9.1, 10.8, 12.0], "optB88-vdW": [4.3, 7.0, 8.8], "spread": [4.8, 3.8, 3.2]}}}, "fastest_reaction_by_r²SCAN+rVV10_at_250_C": {"equation": "Ru(EtCp)₂ → C₁₄H₁₇Ru* + H*, by C–H scission", "doubts": ["Some of these results are doubtful; see the notes after them."], "sort": "scission of one of its C–H bonds", "lengths_at_its_top_Å": {"C–H, parting": 1.58}, "barrier_eV": {"r²SCAN+rVV10": 0.79, "rev-vdW-DF2": 0.89, "optB88-vdW": 0.95, "spread": "0.16 eV (20%)"}, "top_eV": {"r²SCAN+rVV10": -0.21, "rev-vdW-DF2": 0.01, "optB88-vdW": -0.33, "spread": "0.34 eV (162%)"}, "reaction_energy_eV": {"r²SCAN+rVV10": -1.03, "rev-vdW-DF2": -0.65, "optB88-vdW": -0.93, "spread": "0.38 eV (37%)"}, "vibrations": "estimated", "log10_prefactor_per_second_at_250_C": 12.6, "notes_on_the_results": {"doubts": ["By r²SCAN+rVV10 at 250 °C its H could return within a second, so its rate holds only if that H is carried off.", "Its saddle wasn't followed down to the reactants and the products."]}}, "log10_rate_of_the_fastest_reaction_per_site_per_second": {"r²SCAN+rVV10": [2.3, 1.5, 1.0], "rev-vdW-DF2": [-0.3, -0.6, -0.7], "optB88-vdW": [3.5, 2.7, 2.0], "spread": [3.8, 3.3, 2.7]}}}, "comparison": {"about": "These are calculated steps on ideal slabs, and no forecast of whether or where a film grows, even where the methods agree. A rule that we built on such steps called 22 of 50 published cases of selective deposition rightly (44%), where always saying “no selectivity” gets 25. What follows comes from the same states as the rates above. The precursor's uptake is how often an empty site gains it for at least a second. Where the bound molecule stays that long, every collision is assumed to count, less any that a calculated saddle before that state turns back. Otherwise it's the collisions times the chance of its likeliest reaction that leaves its central atom there. It has a range where a product can fall back or carry that atom off, or where the whole molecule, if it ignored its neighbours, would fill most sites but leaves within a second, as the further step that uses that state up takes a second or no time. Where r²SCAN+rVV10 has a by-product leave within that second, its calculated exit is the further step, and gives no range. By our own criterion the inhibitor stays where a lone molecule takes the layer's form within 100 s at 100 Pa, and then can't return to the gas within a second. A form that loses an H to a metal, or an acidic one to a bare metallic nitride's N or a metal's adsorbed O (whose hop to the metal is assumed), stays instead unless it's over 0.2 eV uphill in free energy, with that H adsorbed or gone as H₂ at 0.1 Pa, and always where we lack the H's energy. The layer is then taken to be complete, unless heat removes one of its molecules, or takes one over the top of a scission on a metal (other than a β hydrogen's), within a second, which may only thin it, and the precursor then has no rate. Nor has it where a form that wouldn't last crosses such a top, or loses one of two fragments other than H, sooner than it returns to the gas. Otherwise, where no form stays the surface is taken to be clean, though a few molecules may still break there, and where only another form does, whose layer wasn't calculated, the precursor has no rate. A layer is full by our own cut-off on what a further molecule gains, and a missing molecule's site is as it was before the inhibitor came. Further bonds, cross-links and reactions of a molecule's leftover ligands are left out, and only a few sorts of loss were searched. A form that has given off a by-product is assumed not to return, though on a hydroxylated oxide it might, by taking a neighbouring OH's proton.", "the_inhibitor's_fate": {"Ru(0001)": {"note": "These leave out its decomposition, which has no calculated rate.", "r²SCAN+rVV10": ["stays unless it decomposes", "stays unless it decomposes", "stays unless it decomposes"], "rev-vdW-DF2": ["stays unless it decomposes", "stays unless it decomposes", "stays unless it decomposes"], "optB88-vdW": ["stays unless it decomposes", "stays unless it decomposes", "stays unless it decomposes"]}, "SiOCH": {"r²SCAN+rVV10": ["reacts too slowly to stay", "reacts too slowly to stay", "reacts too slowly to stay"], "rev-vdW-DF2": ["reacts too slowly to stay", "reacts too slowly to stay", "reacts too slowly to stay"], "optB88-vdW": ["reacts too slowly to stay", "reacts too slowly to stay", "reacts too slowly to stay"], "HSE06-D3(BJ)": ["reacts too slowly to stay", "reacts too slowly to stay", "reacts too slowly to stay"], "ωB97M-V": ["reacts too slowly to stay", "reacts too slowly to stay", "reacts too slowly to stay"]}}, "log10_of_the_precursor's_uptake_on_Ru(0001)_over_that_on_SiOCH": {"without the inhibitor": {"r²SCAN+rVV10": ["18.8 to 22.8", 18.6, 15.6], "rev-vdW-DF2": ["19.1 to 22.0", 17.8, 15.0], "optB88-vdW": ["14.4 to 18.1", 14.7, 12.4], "spread": [4.7, 3.9, 3.2]}}, "at_250_C": {"the inhibitor": "By r²SCAN+rVV10, on Ru(0001) the inhibitor stays unless it decomposes, and on SiOCH it reacts too slowly to stay. On Ru(0001) no rate is given for the layer's loss by heat or H₂. The film's own surface is like Ru(0001), so in this model further doses of the inhibitor would fare on the film as they do there.", "without the inhibitor": "By r²SCAN+rVV10, on Ru(0001) the precursor binds by 3.2 eV and stays, and is assumed to be taken up at every collision, which is an upper limit, as any barrier on its way in is left out. On Ru(0001) its bound state already has a bond far longer than in the gas, and so is partly reacted. On SiOCH the precursor is taken up by reacting (O–H* + Ru(EtCp)₂ → O–Ru(EtCp)* + EtCpH), at under 10^-10 s⁻¹. On SiOCH part of that reaction's way has no calculated top, so the rate may be too high. Its calculated uptake is at least tenfold faster on Ru(0001) by all 3 methods."}}, "run_times": {"about": "Measured hours of all the calculations that this pair draws on, most of which other records share. A card is a GPU.", "programs": ["dft", "dft", "PET-MAD-S 1.6.0", "simple-dftd3 1.7"], "r²SCAN+rVV10": {"core_hours": 1602.79, "card_hours": 0.3}, "rev-vdW-DF2": {"core_hours": 163.86}, "optB88-vdW": {"core_hours": 171.27}, "HSE06-D3(BJ)": {"core_hours": 16.44, "card_hours": 0.03}, "ωB97M-V": {"core_hours": 36.92, "card_hours": 0.08}, "searches, and other runs": {"core_hours": 467.82, "card_hours": 0.18}}}